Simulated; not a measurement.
{"formula": "Cs2InAlCl6", "space_group": "Fm-3m", "property": "spin–orbit splittings at the band edges", "method": {"name": "r²SCAN with spin–orbit coupling", "program": "dft", "known_error": "In our tests on 11 semiconductors with no atom heavier than tellurium, r²SCAN's split-off energies were typically 5% under the measured ones (in Carrier and Wei, arXiv:cond-mat/0403409), while its gaps are usually too narrow, and its spin splittings have had only one test against measurement (Sakano et al., arXiv:1205.3005)."}, "notes": ["The bands, and so the gap, were made self-consistent with spin–orbit coupling, with no atom moved.", "The crystal has an inversion, which with time reversal keeps every level twofold, so no band's spins are split.", "The remaining notes are on the crystal's structure and ground state.", "The gap of a halide in r²SCAN+rVV10 is typically 25 to 35% too narrow, by our tests."], "values": {"r²SCAN_gap_without_the_coupling_eV": 3.1, "r²SCAN_gap_with_the_coupling_eV": 3.08, "valence_top_at": "X", "conduction_bottom_at": "L", "valence_spin_splitting_meV": 0, "valence_spin_splitting_coefficient_α_eV_Å": 0, "conduction_spin_splitting_meV": 0, "conduction_spin_splitting_coefficient_α_eV_Å": 0}, "structure": {"cell": {"a": 10.615}, "sites": [["Cs", "8c", 0.25, 0.25, 0.25], ["In", "4a", 0, 0, 0], ["Al", "4b", 0.5, 0.5, 0.5], ["Cl", "24e", 0.2802, 0, 0]], "relaxed_in": "r²SCAN+rVV10", "starting_structure": "a calculated one from the Materials Project"}, "ground_state": {"method": "r²SCAN+rVV10", "program": "dft", "energy_above_hull_meV_per_atom": 48, "magnetic_order": "none"}, "notes_on_the_results": {"notes": ["Without the coupling, neither edge is a threefold level that lies clear of the other bands, so no split-off energy is given."]}, "run_times": {"this_property": ["r²SCAN single point, 2 runs (10 atoms): 5 s (3×3×3 k-mesh) and 8 s (5×5×5 k-mesh) on 4 vCPUs (Intel Xeon).", "r²SCAN single point with band energies, 2 runs (10 atoms, 3×3×3 k-mesh): 10 s (bands at 6 k-points) and 14 s (bands at 22 k-points) on 4 vCPUs (Intel Xeon).", "r²SCAN+SOC single point with band energies (10 atoms, 3×3×3 k-mesh, with a search for the band edges over many further k-points): 8 s on 16 vCPUs (Intel Xeon).", "Together these used 4.6 vCPU-minutes."]}}